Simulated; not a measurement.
{"material": "amorphous C₅₈H₄₂ at 2.043 g/cm³", "family": "covalent amorphous films", "design": {"base": "C", "second": "H", "second_percent": 42, "third": null, "third_percent": 0, "fourth": null, "fourth_percent": 0, "packing": 83}, "nominal_atomic_percent": {"C": 58.0, "H": 42.0}, "method": "One cell of this glass, which learned potentials quenched from the melt and DFT then relaxed. One cell's values scatter about the glass's. Springs hindered gas molecules from forming while it was hot, and where there is Si they also hinder any O from bonding to C or H. The density is an input. So fast a quench leaves far more dangling bonds than a real film has, and the composition may really crystallise or unmix. VASP then calculated the cells in r²SCAN+rVV10 at one k-point, without spin. A cell counts as relaxed if no force is over 0.15 eV/Å. A learned potential proposes how the ions follow a strain or a field, and directions in which it slides are pinned. That can leave one cell's modulus a fifth too high. The moduli are Voigt's averages, an upper bound. Neighbours are counted within 0.4 Å of the sum of their covalent radii but not across four-membered rings, and their means are over the atoms other than hydrogen. The mean bond length averages each kind of bond's median, and leaves out bonds to hydrogen. The formation energy is from the elements' crystals and molecules, whose runs had their own cutoff and k-meshes, with no correction. The electrons' responses are plain r²SCAN's. The spectrum is of independent electrons on a finer mesh, with the empty bands raised by HSE06's shift. The index is at 633 nm, from ε∞ in a finite field, with that spectrum's dispersion. A defect's absorption can pull a cell's index below √ε∞.", "check_against_measurements": {"summary": "Against measurements on deposited films, at their measured densities, this method's mean error, and its root-mean-square error in a change, were: Young's modulus 15% high and 31% (9 cases, and 4 with no value); index 31% high and 76% (10 cases, and 7 with no value); dielectric constant κ 4% low and 23% (13 cases, and 1 with no value). Over amorphous materials of all sorts, they were 1% high and 2% for 50 bond lengths, and 1% high and 13% for 53 coordination numbers. The index did no better than predicting no change. No formation energy or thermal conductivity was compared.", "properties": {"Young's modulus": {"bar": "missed, with an error in a change of 31%, against a bar of 22% and 143% for predicting no change", "least_change_taken_as_resolved": "37%"}, "dielectric constant κ": {"bar": "missed, with an error in a change of 23%, against a bar of 15% and 40% for predicting no change", "least_change_taken_as_resolved": "27%"}, "mean bond length": {"bar": "missed, with an error in a change of 2.7% among films, against a bar of 2% and 22% for predicting no change", "least_change_taken_as_resolved": "4%"}, "mean coordination number": {"bar": "missed, with an error in a change of 13% (15% among films), against a bar of 10% and 69% for predicting no change", "least_change_taken_as_resolved": "17%"}}, "failed": {"refractive index": "an error in a change of 76%, against a bar of 3.5% and 18% for predicting no change"}}, "atoms_in_the_cell": {"C": 83, "H": 60}, "density_g_per_cm3": 2.043, "youngs_modulus_gpa": 191.148, "mean_coordination": 3.494, "mean_bond_length_angstrom": 1.479, "formation_energy_ev_per_atom": 0.173, "pressure_gpa": 12.193, "bulk_modulus_gpa": 149.376, "shear_modulus_gpa": 74.277, "hse06_gap_between_levels_at_gamma_ev": 0.426, "failures": ["It gave no response to a field. Its ε∞ was very uneven or far too large, as a level in the gap can make it, and is left out."], "structure_from_the_learned_potential": {"cubic_cell_side_angstrom": 9.508, "positions_angstrom": {"C": [[6.242, 2.17, 1.902], [6.434, 1.27, 0.699], [0.288, 0.85, 2.692], [1.531, 6.397, 9.225], [1.189, 5.83, 5.115], [3.625, 5.894, 6.452], [2.583, 8.907, 4.589], [0.537, 6.946, 0.491], [5.41, 0.537, 3.625], [1.864, 7.562, 6.885], [7.975, 5.365, 3.966], [6.029, 8.843, 6.382], [7.786, 4.352, 7.61], [5.082, 3.842, 6.991], [0.025, 9.116, 1.889], [3.022, 4.637, 8.809], [1.286, 1.646, 0.422], [7.605, 7.481, 0.211], [9.086, 7.496, 7.739], [7.24, 5.092, 6.384], [1.322, 3.049, 2.452], [9.034, 1.272, 5.141], [8.731, 1.366, 3.696], [0.137, 6.09, 7.336], [3.642, 4.082, 4.917], [0.034, 9.055, 0.417], [3.917, 2.137, 2.599], [0.551, 6.804, 1.907], [6.808, 4.26, 8.722], [0.913, 1.906, 1.877], [5.135, 1.631, 2.703], [9.023, 7.756, 9.298], [0.672, 0.479, 9.19], [1.165, 5.085, 3.812], [4.265, 0.109, 0.011], [2.609, 1.48, 7.263], [2.899, 3.03, 5.347], [0.772, 1.824, 5.628], [3.919, 8.856, 1.311], [6.005, 4.377, 5.858], [4.748, 8.803, 8.4], [0.153, 7.974, 2.589], [3.631, 3.246, 1.772], [8.505, 0.795, 7.478], [4.73, 2.468, 7.046], [0.553, 8.399, 7.002], [5.417, 7.597, 6.082], [1.218, 5.743, 2.508], [1.252, 1.303, 6.815], [2.652, 5.268, 7.455], [7.564, 8.352, 4.596], [2.319, 5.471, 0.274], [5.472, 0.028, 7.471], [2.927, 7.467, 4.413], [4.408, 4.399, 9.277], [4.33, 7.525, 8.185], [8.442, 3.722, 0.991], [5.526, 1.477, 7.861], [2.296, 5.195, 1.684], [8.164, 0.674, 6.038], [4.497, 4.729, 5.884], [5.165, 1.333, 9.384], [7.177, 9.237, 5.646], [4.995, 8.144, 2.038], [7.087, 3.97, 0.483], [2.381, 6.686, 5.593], [0.086, 5.744, 5.88], [0.473, 0.362, 7.655], [6.297, 3.246, 4.925], [5.452, 4.581, 8.282], [3.569, 2.054, 6.265], [1.157, 3.678, 3.791], [4.658, 3.862, 0.978], [6.87, 8.043, 3.497], [6.031, 3.638, 1.466], [9.131, 4.879, 8.059], [8.38, 5.008, 5.382], [1.573, 2.802, 4.903], [5.167, 6.693, 1.79], [4.511, 6.996, 6.922], [5.731, 8.726, 3.01], [2.392, 3.76, 1.844], [1.595, 6.349, 7.756]], "H": [[8.511, 6.221, 3.606], [5.371, 2.765, 4.653], [3.214, 5.612, 2.124], [8.682, 3.951, 5.378], [1.104, 2.566, 9.366], [6.939, 2.519, 5.418], [7.937, 3.335, 7.231], [9.094, 5.123, 9.101], [6.186, 6.357, 1.656], [2.17, 4.479, 6.878], [6.232, 0.829, 4.271], [3.413, 0.058, 1.955], [2.963, 0.503, 7.577], [8.41, 3.065, 1.84], [8.959, 4.618, 1.336], [0.293, 8.004, 3.653], [1.095, 0.541, 3.353], [4.0, 7.356, 4.325], [1.53, 9.036, 4.8], [0.166, 8.568, 6.004], [3.886, 1.237, 5.614], [9.063, 3.249, 0.249], [2.521, 3.658, 8.837], [3.105, 9.286, 5.456], [8.471, 1.816, 7.855], [3.143, 8.14, 1.019], [7.808, 0.857, 3.484], [2.666, 2.098, 8.159], [8.499, 7.845, 4.775], [6.774, 3.538, 4.008], [2.376, 1.577, 0.417], [8.19, 4.562, 3.273], [7.03, 6.13, 6.636], [0.377, 4.092, 7.938], [7.242, 7.25, 2.887], [2.501, 7.107, 3.48], [3.107, 1.775, 3.207], [8.078, 7.639, 7.362], [4.579, 0.399, 4.305], [7.363, 6.431, 0.076], [6.912, 5.587, 3.921], [5.504, 5.632, 7.985], [3.266, 0.415, 9.227], [6.911, 8.057, 9.112], [6.534, 1.876, 7.844], [7.846, 0.194, 8.091], [3.705, 7.037, 8.906], [6.644, 0.257, 1.029], [7.297, 1.605, 0.132], [2.691, 8.163, 7.215], [4.626, 6.374, 0.917], [7.456, 7.764, 1.237], [8.585, 2.43, 3.496], [4.799, 6.123, 2.653], [7.128, 2.14, 2.503], [6.149, 4.244, 2.369], [4.598, 2.193, 0.148], [2.839, 9.5, 3.724], [3.346, 4.673, 4.07], [5.688, 7.083, 5.178]]}}, "structure_relaxed_by_dft": {"cubic_cell_side_angstrom": 9.508, "positions_angstrom": {"C": [[6.242, 2.118, 1.889], [6.407, 1.223, 0.677], [0.258, 0.848, 2.676], [1.562, 6.444, 9.225], [1.224, 5.821, 5.114], [3.648, 5.878, 6.449], [2.479, 8.89, 4.522], [0.535, 6.936, 0.489], [5.376, 0.517, 3.649], [1.889, 7.572, 6.876], [7.988, 5.379, 3.962], [6.039, 8.819, 6.374], [7.824, 4.313, 7.606], [5.089, 3.842, 6.988], [9.487, 9.109, 1.889], [3.064, 4.688, 8.846], [1.284, 1.599, 0.425], [7.584, 7.418, 0.196], [9.089, 7.481, 7.737], [7.279, 5.061, 6.381], [1.324, 3.033, 2.43], [9.051, 1.244, 5.141], [8.723, 1.383, 3.706], [0.164, 6.087, 7.337], [3.681, 4.07, 4.891], [9.497, 9.039, 0.417], [3.916, 2.115, 2.579], [0.549, 6.804, 1.906], [6.836, 4.216, 8.715], [0.902, 1.886, 1.862], [5.132, 1.605, 2.705], [8.999, 7.731, 9.293], [0.646, 0.45, 9.188], [1.208, 5.082, 3.807], [4.245, 0.065, 9.49], [2.419, 1.932, 7.395], [2.907, 3.035, 5.313], [0.775, 1.81, 5.615], [3.899, 8.821, 1.293], [6.04, 4.342, 5.867], [4.761, 8.767, 8.384], [0.105, 7.958, 2.584], [3.644, 3.248, 1.785], [8.524, 0.77, 7.498], [4.727, 2.445, 7.012], [0.563, 8.393, 7.002], [5.444, 7.57, 6.077], [1.242, 5.754, 2.514], [1.231, 1.35, 6.856], [2.681, 5.275, 7.472], [7.595, 8.39, 4.582], [2.37, 5.548, 0.284], [5.473, 0.002, 7.453], [2.959, 7.479, 4.428], [4.444, 4.404, 9.297], [4.36, 7.487, 8.178], [8.469, 3.642, 0.974], [5.513, 1.454, 7.838], [2.292, 5.188, 1.666], [8.169, 0.668, 6.055], [4.522, 4.707, 5.89], [5.126, 1.307, 9.364], [7.19, 9.248, 5.648], [4.998, 8.139, 2.036], [7.113, 3.914, 0.473], [2.415, 6.691, 5.6], [0.118, 5.735, 5.873], [0.497, 0.326, 7.653], [6.354, 3.223, 4.921], [5.48, 4.565, 8.28], [3.516, 2.086, 6.31], [1.19, 3.664, 3.766], [4.685, 3.866, 0.999], [6.88, 8.054, 3.501], [6.06, 3.595, 1.47], [9.167, 4.865, 8.059], [8.414, 4.989, 5.37], [1.566, 2.795, 4.905], [5.184, 6.701, 1.77], [4.534, 6.966, 6.915], [5.721, 8.711, 3.03], [2.393, 3.749, 1.813], [1.622, 6.361, 7.755]], "H": [[8.523, 6.252, 3.631], [5.447, 2.696, 4.666], [3.219, 5.587, 2.131], [8.709, 3.931, 5.348], [1.18, 2.52, 9.359], [7.032, 2.522, 5.406], [7.987, 3.298, 7.221], [9.113, 5.119, 9.103], [6.193, 6.323, 1.891], [2.191, 4.486, 6.898], [6.182, 0.799, 4.326], [3.363, 0.012, 1.926], [2.814, 1.404, 8.239], [8.421, 2.964, 1.808], [8.982, 4.531, 1.357], [0.24, 7.976, 3.646], [1.077, 0.56, 3.331], [4.046, 7.468, 4.405], [1.403, 8.934, 4.65], [0.163, 8.555, 6.007], [3.644, 1.115, 5.837], [9.096, 3.19, 0.221], [2.534, 3.724, 8.99], [2.886, 9.351, 5.414], [8.479, 1.787, 7.903], [3.156, 8.07, 0.997], [7.77, 0.923, 3.51], [2.228, 2.957, 7.682], [8.552, 7.916, 4.743], [6.805, 3.548, 3.997], [2.363, 1.438, 0.447], [8.2, 4.596, 3.242], [7.064, 6.1, 6.631], [0.427, 4.086, 7.962], [7.272, 7.282, 2.873], [2.63, 7.043, 3.485], [3.103, 1.734, 3.176], [8.084, 7.623, 7.344], [4.52, 0.391, 4.306], [7.371, 6.354, 0.083], [6.922, 5.598, 3.933], [5.544, 5.622, 8.002], [3.234, 0.309, 9.161], [6.88, 7.969, 9.08], [6.522, 1.863, 7.829], [7.87, 0.146, 8.102], [3.739, 7.003, 8.906], [6.622, 0.203, 0.99], [7.268, 1.562, 0.105], [2.701, 8.207, 7.197], [4.837, 6.409, 0.791], [7.414, 7.715, 1.22], [8.645, 2.466, 3.53], [4.601, 6.126, 2.513], [7.134, 2.068, 2.482], [6.207, 4.19, 2.382], [4.555, 2.165, 0.138], [2.754, 9.478, 3.656], [3.428, 4.685, 4.038], [5.748, 7.045, 5.187]]}}, "run_times": ["melt and quenches on learned NEPs in LAMMPS, and an anneal on PET-MAD-S 1.6, 6 runs (142 to 143 atoms): 7,192 to 7,964 s each on 4 vCPUs (AMD EPYC, Intel Xeon).", "r²SCAN+rVV10 relaxation in VASP, 5 runs (143 atoms): 437 to 771 s each on 16 vCPUs (AMD EPYC, Intel Xeon).", "r²SCAN response to a field in VASP, with no result, 2 runs: 51 to 62 s each on 16 vCPUs (AMD EPYC).", "r²SCAN+rVV10 elastic constants in VASP, 5 runs (143 atoms): 839 to 1,818 s each on 16 vCPUs (AMD EPYC).", "HSE06 levels in VASP, 4 runs (143 atoms): 103 to 662 s each on 16 vCPUs (AMD EPYC, Intel Xeon).", "r²SCAN optical spectrum in VASP, 4 runs (143 atoms): 347 to 457 s each on 16 vCPUs (AMD EPYC).", "r²SCAN response to a field in VASP, 2 runs (143 atoms): 1,945 to 2,105 s each on 16 vCPUs (AMD EPYC).", "r²SCAN+rVV10 force constants in VASP, 2 runs (143 atoms): 652 to 724 s each on 16 vCPUs (AMD EPYC, Intel Xeon)."]}